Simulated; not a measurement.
{"material": "amorphous In₀.₇La₀.₃O₁.₅ on 4H-SiC", "family": "amorphous insulators on GaN and silicon carbide", "design": {"channel": "4H-SiC", "host": "In", "guest": "La", "share": 0.3, "nitrogen": 0}, "what": "band alignment of amorphous In₀.₇La₀.₃O₁.₅ on 4H-SiC(0001)", "method": "The line-up is the mean of 10 stacks in r²SCAN, and the insulator's edges are the median of 6 vibrating cells in dielectric-dependent PBE0. All were quenched with the learned potential PET-MAD. The channel's edges are HSE06's, with spin–orbit coupling. The code is our DFT code, but for the channel's lattice and spin–orbit shift and the permittivity, which are VASP's. The interfaces are abrupt, with no interlayer. A stack has a gap if r²SCAN gives it over 0.3 eV at its one k-point. The others are averaged in, and the barriers are unsound if they are the majority. The optical permittivity is from r²SCAN in VASP.", "check_against_measurements": {"summary": "Barriers for holes were compared with 18 photoemission values from three groups, mostly of simple oxides on GaN. A change of insulator within one group's values was 0.63 eV off, against 1.03 eV for predicting no change, but among the metal oxides alone it was hardly better than predicting no change. Barriers for electrons failed the same check (1.6 eV off, no better than no change), and oxynitrides, the interface's own dipole and the other properties are unchecked.", "properties": {"barrier for holes": {"bar": "missed, with an error in a change of 0.63 eV, where 0.5 was allowed and predicting no change gives 1.03", "least_change_taken_as_resolved": "0.65 eV"}}, "failed": {"barrier for electrons": "an error in a change of 1.63 eV, against a bar of 0.50 and 1.60 for predicting no change"}}, "known_limit": "Against 12 measured cases on GaN and SiC, ten of this method's conduction edges were within about 0.8 eV, as often high as low. MgO's was about 3 eV too low, and that of an oxide of Al and Ti 1.5 eV too high. So a change in the barrier for electrons between insulators was no better than predicting none.", "caveats": ["By our own rule, a cell is partly crystallised if its cations' strongest Bragg peak is over half a perfect crystal's. Glassy ones have 0.15 to 0.4 of it, and some lie between.", "The hybrid's gaps of these glasses can miss those of real films by about 2 eV either way. Silica's is 9.9 eV against a measured 8.9 (Afanas'ev and Stesmans, 2000), and MgO's barriers on GaN are 2.3 eV for holes and 0.1 for electrons, against a measured 1.2 and 2.8 (Supardan and colleagues, 2019)."], "percent_of_stacks_with_a_gap": 70.0, "channel_gap_ev": 3.137, "values": {"electron_barrier_ev": -1.782, "hole_barrier_ev": 1.968, "insulator_gap_ev": 3.323, "density_g_cm3": 6.432, "optical_permittivity": 4.267}, "standard_errors_of_sampling": {"electron_barrier_ev": 0.14, "hole_barrier_ev": 0.138, "insulator_gap_ev": 0.061, "density_g_cm3": 0.055, "optical_permittivity": 0.051}, "partly_crystallised_but_counted_with_the_rest": {"stacks": "0 of 10", "cells_of_the_glass": "1 of 6"}, "definitions": "The barrier for holes is the channel's valence edge less the insulator's, and that for electrons is the insulator's conduction edge less the channel's. By our own rule, the glass's valence edge passes over one filled level for every 20 anions, which in oxides usually puts it 0.2 to 0.7 eV under the highest, and with nitrogen can put it further. Its conduction edge passes over up to as many empty levels that are spread over fewer than ten atoms.", "run_times": ["r²SCAN and HSE06 on the channel's crystal in our DFT code (8 atoms): 8 s on 16 vCPUs (Intel Xeon).", "melt, quench and vibrations of the glass with PET-MAD, 6 runs (110 atoms): 1,729 to 2,575 s each on 4 vCPUs (AMD EPYC).", "r²SCAN relaxation of the glass in our DFT code, 6 runs (110 atoms): 214 to 796 s each on 16 vCPUs (AMD EPYC, Intel Xeon).", "levels of the glass in our DFT code, once with HSE06 and twice with dielectric-dependent PBE0, 6 runs (110 atoms): 312 to 891 s each on 16 vCPUs (AMD EPYC, Intel Xeon).", "melt and quench of the insulator on the channel with PET-MAD, 10 runs (280 atoms): 978 to 2,287 s each on 16 vCPUs (AMD EPYC).", "r²SCAN relaxation of the stack in our DFT code, 10 runs (376 atoms): 266 to 1,070 s each on 16 vCPUs (AMD EPYC, Intel Xeon)."]}